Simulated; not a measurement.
{"formula": "Rb4OBr2", "space_group": "I4/mmm", "property": "band gap under pressure", "method": {"name": "r²SCAN+rVV10, from cells of slightly less and more volume with the shape and atoms relaxed, at 0 K", "program": "dft", "known_error": "In our tests of r²SCAN on nine mostly stiff crystals without moments, the gap's dE/d ln V was on average 1.0 eV from the measured one and its dE/dP 7 meV per GPa, though a soft crystal's error per GPa can be many times that."}, "caution": "Some of these results are doubtful; see the notes after them.", "values": {"gap_slope_with_pressure_meV_per_GPa": -27.3, "gap_slope_with_log_volume_eV": 0.47, "least_direct_gap_slope_with_log_volume_eV": 0.47, "hydrostatic_bulk_modulus_GPa": 17.2}, "structure": {"cell": {"a": 5.376, "c": 17.127}, "sites": [["Rb", "4c", 0, 0.5, 0], ["Rb", "4e", 0, 0, 0.1555], ["O", "2a", 0, 0, 0], ["Br", "4e", 0, 0, 0.3584]], "relaxed_in": "r²SCAN+rVV10", "starting_structure": "a measured one from the Crystallography Open Database"}, "ground_state": {"method": "r²SCAN+rVV10", "program": "dft", "energy_above_hull_meV_per_atom": 17, "band_gap_eV": 0.8, "magnetic_order": "none"}, "notes_on_the_results": {"notes": ["With 2% less and more volume (steps of 0.02 in ln V), and the shape and atoms relaxed, the pressure changes by +0.36 and −0.33 GPa, which is a bulk modulus of 17.2 GPa. Each 1% of volume changes a by 0.34% and c by 0.31%.", "The r²SCAN+rVV10 gap changes by −10 meV when squeezed and by +9 meV when stretched, so dE/d ln V is 0.47 eV and dE/dP is −27.3 meV per GPa.", "The gap stays direct, so the least direct gap has nearly the same slope.", "A slope of under 1 eV in the volume is within the method's error, so even its sign is unsure.", "The remaining notes are on the crystal's structure and ground state.", "At its size, the gap in r²SCAN+rVV10 is typically 20 to 40% too narrow, by our tests, and can be under half the real one."]}, "run_times": {"this_property": ["r²SCAN+rVV10 relaxation in a fixed cell, 5 runs (7 atoms, 147 k-points): from 4 s (1 step) to 9 s (4 steps) on 16 vCPUs (AMD EPYC), summing to 31 s.", "r²SCAN+rVV10 single point with band energies, 3 runs (7 atoms, 100 k-points, bands at 17 k-points): 10 to 11 s each on 4 vCPUs (AMD EPYC), summing to 31 s.", "Together these used 10 vCPU-minutes."]}}